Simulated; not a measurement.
{"material": "amorphous Ti₆₅Al₂₉Si₆ oxide", "family": "amorphous high-κ oxides", "design": {"base": "Ti", "second": "Al", "second_percent": 29, "third": "Si", "third_percent": 6, "fourth": null, "fourth_percent": 0, "nitrogen": 0}, "nominal_atomic_percent": {"Al": 10.16, "O": 64.97, "Si": 2.1, "Ti": 22.77}, "method": "One cell of this glass, which learned potentials quenched from the melt and DFT then relaxed. One cell's values scatter about the glass's. Springs kept the hot anions from pairing. So fast a quench leaves more disorder than a real glass has, and the composition may really crystallise or unmix. VASP then calculated the cells in r²SCAN+rVV10 at one k-point, without spin. A cell counts as relaxed if no force is over 0.15 eV/Å. A learned potential proposes how the ions follow a strain or a field, and directions in which it slides are pinned. That can leave one cell's modulus a fifth too high. The moduli are Voigt's averages, an upper bound. Neighbours are counted within 1.32 times the cation's usual distance to its three nearest anions, and their means are over the cations. The mean bond length averages each kind of bond's median. The formation energy is from the elements' crystals and molecules, whose runs had their own cutoff and k-meshes, with no correction. The electrons' responses are plain r²SCAN's. The spectrum is of independent electrons on a finer mesh, with the empty bands raised by HSE06's shift. Tauc's line is fitted where α is 30,000 to 200,000 per cm, and no gap is given where it ends well below the cells' lowest transitions. The index is at 633 nm, from ε∞ in a finite field, with that spectrum's dispersion.", "check_against_measurements": {"summary": "Against measurements on dense films and bulk glasses of oxides and oxynitrides, this method's mean error, and its root-mean-square error in a change, were: density 1% low and 5% (45 cases); Young's modulus 18% low and 21% (29 cases); index 1% high and 3% (34 cases); dielectric constant κ 3% low and 37% (76 cases); Tauc gap 13% low and 23% (31 cases, and 1 with no value). Over amorphous materials of all sorts, they were 1% high and 2% for 50 bond lengths, and 1% high and 13% for 53 coordination numbers. No formation energy or thermal conductivity was compared.", "properties": {"density": {"bar": "met", "least_change_taken_as_resolved": "12%"}, "Young's modulus": {"bar": "missed, with an error in a change of 21% (23% among films), against a bar of 11% and 64% for predicting no change", "least_change_taken_as_resolved": "26%"}, "refractive index": {"bar": "missed, with an error in a change of 4.1% among films, against a bar of 3.5% and 19% for predicting no change", "least_change_taken_as_resolved": "7%"}, "dielectric constant κ": {"bar": "missed, with an error in a change of 37% (45% among films), against a bar of 15% and 90% for predicting no change", "least_change_taken_as_resolved": "57%"}, "Tauc gap": {"bar": "missed, with an error in a change of 23%, against a bar of 9% and 39% for predicting no change", "least_change_taken_as_resolved": "26%"}, "mean bond length": {"bar": "missed, with an error in a change of 2.7% among films, against a bar of 2% and 22% for predicting no change", "least_change_taken_as_resolved": "4%"}, "mean coordination number": {"bar": "missed, with an error in a change of 13% (15% among films), against a bar of 10% and 69% for predicting no change", "least_change_taken_as_resolved": "17%"}}}, "atoms_in_the_cell": {"Al": 10, "O": 63, "Si": 2, "Ti": 22}, "density_g_per_cm3": 3.555, "youngs_modulus_gpa": 123.235, "mean_coordination": 5.235, "mean_bond_length_angstrom": 1.896, "formation_energy_ev_per_atom": -3.231, "static_dielectric_constant": 17.284, "refractive_index": 2.128, "tauc_gap_ev": 4.113, "bulk_modulus_gpa": 106.228, "shear_modulus_gpa": 47.157, "electronic_dielectric_constant": 4.31, "hse06_gap_between_levels_at_gamma_ev": 4.13, "failures": [], "structure_from_the_learned_potential": {"cubic_cell_side_angstrom": 10.353, "positions_angstrom": {"Al": [[0.88, 5.644, 5.351], [3.523, 9.617, 8.292], [4.268, 7.028, 1.956], [8.792, 6.124, 6.758], [1.199, 0.738, 9.145], [5.877, 4.366, 2.668], [6.678, 6.559, 8.621], [2.498, 1.037, 2.927], [6.895, 0.432, 4.361], [3.398, 6.645, 9.35]], "O": [[5.02, 9.92, 9.207], [8.514, 2.575, 0.569], [7.045, 4.682, 9.303], [6.87, 5.505, 4.015], [6.49, 9.136, 4.968], [8.719, 6.835, 8.555], [0.526, 8.195, 2.037], [6.35, 7.509, 10.323], [5.744, 3.077, 1.211], [3.215, 7.462, 3.288], [3.141, 0.806, 4.488], [0.269, 6.123, 7.048], [8.489, 8.406, 0.391], [0.296, 9.716, 4.302], [10.019, 1.592, 8.464], [6.984, 5.674, 7.058], [7.137, 2.119, 8.403], [1.43, 3.562, 7.142], [9.96, 4.708, 10.015], [6.59, 8.255, 7.872], [7.133, 5.237, 1.336], [4.243, 9.549, 6.614], [5.886, 0.633, 2.842], [8.154, 9.937, 8.578], [4.707, 4.174, 4.034], [2.143, 8.615, 5.461], [4.64, 5.339, 1.55], [1.342, 4.252, 4.386], [0.549, 1.146, 5.968], [7.203, 3.177, 3.088], [8.339, 7.872, 3.142], [2.241, 5.321, 9.095], [4.973, 5.962, 9.12], [0.9, 1.893, 3.169], [8.336, 0.243, 5.603], [2.628, 10.026, 9.906], [9.62, 3.906, 2.755], [3.641, 1.808, 7.408], [9.306, 5.294, 5.194], [9.322, 2.679, 5.153], [3.29, 1.9, 1.666], [5.17, 6.854, 5.391], [9.031, 4.0, 7.489], [4.124, 3.541, 9.614], [0.191, 9.951, 10.109], [5.846, 1.331, 5.445], [0.76, 7.524, 9.659], [5.916, 7.562, 2.539], [4.445, 4.289, 6.929], [2.568, 6.155, 5.879], [1.633, 4.043, 1.714], [1.85, 10.2, 7.7], [6.906, 3.617, 5.757], [8.322, 0.869, 3.163], [1.873, 2.304, 9.626], [2.287, 9.768, 2.235], [3.281, 7.812, 8.059], [9.294, 6.206, 1.705], [0.491, 6.934, 4.057], [3.221, 7.532, 0.554], [7.158, 0.463, 0.33], [9.821, 8.904, 7.172], [8.174, 7.533, 5.772]], "Si": [[9.821, 7.247, 2.817], [0.854, 3.568, 3.053]], "Ti": [[5.535, 4.52, 10.35], [3.186, 3.443, 7.904], [7.278, 3.793, 7.6], [4.234, 0.872, 5.891], [6.741, 7.467, 4.385], [7.466, 7.144, 1.447], [0.493, 5.837, 8.878], [6.562, 9.283, 9.581], [1.733, 8.899, 0.598], [7.881, 9.128, 6.656], [8.883, 4.336, 1.036], [9.738, 0.971, 4.292], [10.298, 2.649, 6.906], [0.813, 9.706, 6.25], [9.486, 8.521, 9.281], [5.423, 4.884, 5.449], [2.767, 3.129, 0.576], [1.784, 8.456, 3.591], [8.331, 1.38, 9.45], [3.553, 7.547, 6.166], [6.878, 1.643, 1.848], [8.237, 4.001, 4.421]]}}, "structure_relaxed_by_dft": {"cubic_cell_side_angstrom": 10.369, "positions_angstrom": {"Al": [[0.874, 5.658, 5.361], [3.519, 9.638, 8.295], [4.265, 7.031, 1.966], [8.797, 6.124, 6.773], [1.211, 0.731, 9.168], [5.887, 4.384, 2.666], [6.701, 6.589, 8.636], [2.492, 1.009, 2.943], [6.915, 0.432, 4.368], [3.415, 6.652, 9.361]], "O": [[5.013, 10.022, 9.178], [8.521, 2.586, 0.553], [7.069, 4.681, 9.306], [6.884, 5.515, 4.003], [6.49, 9.157, 4.965], [8.693, 6.876, 8.553], [0.534, 8.173, 2.039], [6.366, 7.564, 10.334], [5.739, 3.081, 1.205], [3.21, 7.455, 3.297], [3.123, 0.787, 4.51], [0.258, 6.134, 7.059], [8.553, 8.384, 0.433], [0.311, 9.745, 4.303], [10.046, 1.601, 8.491], [6.986, 5.683, 7.074], [7.177, 2.122, 8.402], [1.426, 3.557, 7.155], [9.972, 4.739, 10.053], [6.561, 8.284, 7.879], [7.123, 5.27, 1.302], [4.235, 9.561, 6.608], [5.909, 0.633, 2.843], [8.169, 9.935, 8.605], [4.731, 4.159, 4.037], [2.144, 8.62, 5.476], [4.655, 5.349, 1.566], [1.341, 4.274, 4.386], [0.53, 1.144, 5.986], [7.227, 3.211, 3.056], [8.34, 7.913, 3.161], [2.252, 5.343, 9.073], [5.002, 5.981, 9.15], [0.913, 1.895, 3.188], [8.355, 0.23, 5.619], [2.632, 10.016, 9.919], [9.659, 3.899, 2.737], [3.651, 1.816, 7.423], [9.32, 5.313, 5.193], [9.327, 2.689, 5.164], [3.327, 1.815, 1.674], [5.178, 6.86, 5.398], [9.046, 4.034, 7.496], [4.133, 3.565, 9.623], [0.197, 9.965, 10.133], [5.858, 1.331, 5.447], [0.759, 7.519, 9.664], [5.912, 7.578, 2.547], [4.448, 4.306, 6.94], [2.564, 6.174, 5.896], [1.696, 4.005, 1.711], [1.856, 10.226, 7.71], [6.925, 3.64, 5.756], [8.333, 0.901, 3.187], [1.906, 2.293, 9.637], [2.264, 9.767, 2.244], [3.295, 7.829, 8.078], [9.266, 6.202, 1.767], [0.484, 6.963, 4.085], [3.23, 7.527, 0.553], [7.171, 0.463, 0.325], [9.845, 8.925, 7.194], [8.171, 7.543, 5.795]], "Si": [[9.82, 7.268, 2.843], [0.879, 3.573, 3.046]], "Ti": [[5.564, 4.538, 10.362], [3.188, 3.443, 7.925], [7.289, 3.797, 7.598], [4.241, 0.873, 5.901], [6.729, 7.484, 4.399], [7.469, 7.175, 1.462], [0.506, 5.838, 8.886], [6.525, 9.322, 9.564], [1.738, 8.894, 0.605], [7.903, 9.138, 6.676], [8.878, 4.351, 1.038], [9.764, 0.987, 4.305], [10.302, 2.655, 6.922], [0.813, 9.716, 6.259], [9.502, 8.533, 9.317], [5.419, 4.886, 5.461], [2.833, 3.067, 0.595], [1.782, 8.457, 3.611], [8.355, 1.377, 9.469], [3.563, 7.561, 6.185], [6.89, 1.645, 1.843], [8.255, 4.025, 4.404]]}}, "run_times": ["melt and quench on the learned potential PET-MAD-S 1.6 (with VASP's single points, to correct its pressure), 6 runs (97 to 100 atoms): 6,734 to 9,759 s each on 4 vCPUs (AMD EPYC).", "r²SCAN+rVV10 relaxation in VASP, 6 runs (97 to 100 atoms): 472 to 3,195 s each on 16 vCPUs (AMD EPYC).", "r²SCAN response to a field in VASP, 4 runs (97 to 100 atoms): 689 to 1,805 s each on 16 vCPUs (AMD EPYC, Intel Xeon).", "r²SCAN+rVV10 force constants in VASP, 4 runs (97 to 100 atoms): 373 to 1,652 s each on 16 vCPUs (AMD EPYC, Intel Xeon).", "r²SCAN+rVV10 elastic constants in VASP, 6 runs (97 to 100 atoms): 976 to 4,499 s each on 16 vCPUs (AMD EPYC).", "HSE06 levels in VASP, 4 runs (97 to 100 atoms): 116 to 363 s each on 16 vCPUs (AMD EPYC, Intel Xeon).", "r²SCAN optical spectrum in VASP, 4 runs (97 to 100 atoms): 541 to 899 s each on 16 vCPUs (AMD EPYC)."]}